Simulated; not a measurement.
{"formula": "C15H12N2O6", "space_group": "P-1", "property": "spin–orbit splittings at the band edges", "method": {"name": "r²SCAN with spin–orbit coupling", "program": "dft", "known_error": "In our tests on 11 semiconductors with no atom heavier than tellurium, r²SCAN's split-off energies were typically 5% under the measured ones (in Carrier and Wei, arXiv:cond-mat/0403409), while its gaps are usually too narrow, and its spin splittings have had only one test against measurement (Sakano et al., arXiv:1205.3005)."}, "notes": ["The bands, and so the gap, were made self-consistent with spin–orbit coupling, with no atom moved.", "The crystal has an inversion, which with time reversal keeps every level twofold, so no band's spins are split.", "Coordinates of k are in the reciprocal axes of the conventional cell.", "The remaining notes are on the crystal's structure and ground state.", "In a crystal of molecules, the gap in r²SCAN+rVV10 was typically 35 to 45% narrower than by G₀W₀ in our tests."], "structure": {"cell": {"a": 6.598, "b": 8.084, "c": 12.836, "alpha": 76.11, "beta": 78.27, "gamma": 79.93}, "sites": [["C", "2i", 0.0546, 0.2683, 0.0206], ["C", "2i", 0.0578, 0.107, 0.2236], ["C", "2i", 0.1503, 0.1283, 0.1036], ["C", "2i", 0.2618, 0.2829, 0.0429], ["C", "2i", 0.2718, 0.6934, 0.4665], ["C", "2i", 0.284, 0.4027, 0.1119], ["C", "2i", 0.2824, 0.4936, 0.3349], ["C", "2i", 0.3066, 0.2797, 0.6362], ["C", "2i", 0.3651, 0.6121, 0.3825], ["C", "2i", 0.3758, 0.484, 0.7495], ["C", "2i", 0.3952, 0.7872, 0.5006], ["C", "2i", 0.3978, 0.1392, 0.2522], ["C", "2i", 0.3979, 0.2002, 0.5495], ["C", "2i", 0.4289, 0.3746, 0.668], ["C", "2i", 0.4386, 0.3202, 0.1896], ["H", "2i", 0.0499, 0.2355, 0.9444], ["H", "2i", 0.0793, 0.6519, 0.9449], ["H", "2i", 0.1132, 0.6793, 0.5072], ["H", "2i", 0.1326, 0.4405, 0.1589], ["H", "2i", 0.1459, 0.2711, 0.6748], ["H", "2i", 0.3372, 0.5209, 0.0599], ["H", "2i", 0.3042, 0.1294, 0.52], ["H", "2i", 0.3275, 0.8479, 0.5688], ["H", "2i", 0.3959, 0.2516, 0.983], ["H", "2i", 0.4028, 0.6976, 0.8559], ["H", "2i", 0.4679, 0.0464, 0.2017], ["H", "2i", 0.4691, 0.1037, 0.325], ["O", "2i", 0.1099, 0.4497, 0.3549], ["O", "2i", 0.1218, 0.9164, 0.743], ["O", "2i", 0.1799, 0.1195, 0.2914], ["O", "2i", 0.2155, 0.5047, 0.8135], ["O", "2i", 0.2563, 0.8377, 0.1453], ["O", "2i", 0.2902, 0.9651, 0.9746], ["N", "2i", 0.2375, 0.966, 0.0717], ["N", "2i", 0.4482, 0.4358, 0.2592]], "relaxed_in": "r²SCAN+rVV10", "starting_structure": "a measured one from the Crystallography Open Database"}, "values": {"r²SCAN_gap_without_the_coupling_eV": 2.92, "r²SCAN_gap_with_the_coupling_eV": 2.92, "valence_top_at": "zone-boundary point k = (0, 0.5, 0)", "conduction_bottom_at": "zone-boundary point k = (0, 0.5, 0)", "valence_spin_splitting_meV": 0, "valence_spin_splitting_coefficient_α_eV_Å": 0, "conduction_spin_splitting_meV": 0, "conduction_spin_splitting_coefficient_α_eV_Å": 0}, "ground_state": {"method": "r²SCAN+rVV10", "program": "dft", "energy_above_hull_meV_per_atom": 339, "magnetic_order": "none"}, "notes_on_the_results": {"notes": ["Without the coupling, neither edge is a threefold level that lies clear of the other bands, so no split-off energy is given."]}, "run_times": {"this_property": ["r²SCAN single point, 2 runs (70 atoms): 23 s (18 k-points) and 30 s (72 k-points) on 16 vCPUs (Intel Xeon).", "r²SCAN single point with band energies, 3 runs (70 atoms, 18 k-points): from 45 s (bands at 50 k-points) to 95 s (bands at 60 k-points) on 16 vCPUs (Intel Xeon), summing to 3.2 min.", "r²SCAN+SOC single point with band energies (70 atoms, 18 k-points, with a search for the band edges over many further k-points): 37 s on 16 vCPUs (Intel Xeon).", "Together these used 76 vCPU-minutes."]}}